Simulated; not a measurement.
{"formula": "Ba5Sr7Ca", "space_group": "C2/m", "property": "Bader charges", "method": {"name": "r²SCAN, with Bader's analysis of the density", "program": "our DFT code", "known_error": "In our tests on over 100 crystals, our DFT code's and VASP's mean charges of an element differed by 0.01 e in the median, and by about 0.3 e at most, in perchlorates, where our DFT code's match a calculation with all the electrons."}, "notes": ["Sites are numbered by element in the order of the structure's list, and are given only where an element's atoms differ by 0.05 e or more.", "A Bader charge is not an oxidation state: in a salt it's usually smaller, and in an alloy it also counts how the atoms share the space.", "Our own script averages the atoms' charges, and gives any maximum of the density on a bond between two like atoms of a non-metal or metalloid to those atoms.", "Electrons between the atoms, as in an electride, count as an atom's unless the density has a maximum there."], "caution": "The crystal's structure or ground state is in some doubt; see the notes after the results.", "values": {"mean_charges_e": {"Ba": 0.28, "Sr": -0.09, "Ca": -0.72}, "charges_of_unlike_sites_e": {"Ba1": 0.31, "Ba2": 0.38, "Ba3": 0.32, "Ba4": 0.12, "Ba5": 0.39, "Ba6": 0.23, "Sr1": -0.12, "Sr2": 0.1, "Sr3": -0.08, "Sr4": -0.19, "Sr5": -0.07, "Sr6": -0.03, "Sr7": -0.21}, "mean_basin_volumes_Å3": {"Ba": 56.2, "Sr": 60.8, "Ca": 68.2}, "electrons_outside_the_atoms_per_formula_unit": 0.08}, "structure": {"cell": {"a": 29.067, "b": 4.268, "c": 27.548, "beta": 114.69}, "sites": [["Ba", "2a", 0, 0, 0], ["Ba", "2c", 0, 0, 0.5], ["Ba", "4i", 0.2288, 0, 0.4196], ["Ba", "4i", 0.2641, 0, 0.0756], ["Ba", "4i", 0.4578, 0, 0.3418], ["Ba", "4i", 0.4715, 0, 0.8447], ["Sr", "4i", 0.0747, 0, 0.3057], ["Sr", "4i", 0.0936, 0, 0.8159], ["Sr", "4i", 0.1475, 0, 0.127], ["Sr", "4i", 0.1567, 0, 0.6137], ["Sr", "4i", 0.2986, 0, 0.2392], ["Sr", "4i", 0.3804, 0, 0.0274], ["Sr", "4i", 0.3868, 0, 0.5414], ["Ca", "4i", 0.3117, 0, 0.7281]], "relaxed_in": "r²SCAN", "starting_structure": "a calculated one from the Alexandria database"}, "ground_state": {"method": "r²SCAN", "program": "our DFT code", "energy_above_hull_meV_per_atom": 26, "magnetic_order": "antiferromagnetic"}, "notes_on_the_results": {"notes": ["The density has maxima away from the nuclei, whose 0.08 electrons per formula unit belong to no atom.", "The remaining notes are on the crystal's structure and ground state.", "DFT often gives a metal weak moments that the real one lacks, so this one's may not be real."]}, "run_times": {"this_property": ["Our DFT code, r²SCAN single point with Bader charges, with its SCF unconverged (52 atoms, 36 k-points, spin-polarised): 51 min on 16 vCPUs (Intel Xeon).", "Our DFT code, r²SCAN single point with Bader charges (52 atoms, 36 k-points, spin-polarised): 2.7 h on 32 vCPUs (Intel Xeon).", "Together these used 98 vCPU-hours."]}}